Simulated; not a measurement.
{"subject": "A step of wet etching: the Si–N bond of Si(NHSiH₃)₂F–NHSiH₃, attacked in water by HCl, with 3 further water molecules", "context": "The cluster is a free molecule that stands for one site of silicon nitride, with no lattice to hold it. The etchant is met in hydrochloric acid and the SC-2 clean. Clusters and etchants are crossed systematically, so this needn't be a workable etch, and one step's rate isn't a film's etch rate.", "cluster_smiles": "F[Si:1](N[SiH3])(N[SiH3])[NH:2][SiH3]", "etchant_smiles": "[ClH:3]", "numbered_atoms": "1 is the centre, 2 leaves it, and 3 or an atom like it attacks. Protons on N, O, S and halogens are free to move, so the names are of the starting forms.", "total_charge": 0, "method": {"search": "A learned potential (OrbMol-v2), with a correction for the solvent that we fitted to DFT, searched at random for the complexes, intermediates and saddles, with protons passing directly or by way of the other molecules. It kept only paths on which the named etchant breaks the named bond, though a water may bind the centre too, and which leave the cluster's other bonds whole. So an attack by another of the molecules, on another bond or on a capping group may be faster. Most of that search ran on a quicker network that we taught to copy the potential, which then refined the lowest. All structures are closed shells, so no path by way of radicals, or of the solid's own electrons and holes, was searched.", "structures_and_vibrations": "B3LYP-D4 in PySCF, in a C-PCM continuum of water with SMD's radii (but at least 2 Å for metals), then converged the lowest candidates, followed each saddle downhill to both its ends by relaxations in short steps, and gave the vibrations, by differences of its forces. Its basis is def2-SVP on H to F, and def2-TZVP on heavier atoms without the main groups' f functions, with diffuse functions on N, chalcogens and halogens. Every structure, vibration and energy here is from DFT or beyond. ", "energies": "Final energies are single points by PySCF, in the def2-TZVPD basis with density fitting, in SMD's continuum of water at 25 °C, with SMD18's radii for Br and I and at least 2 Å for each metal. Elements past Kr have def2's scalar-relativistic core potentials, and there is no other relativity, no spin–orbit coupling and no counterpoise correction. The second continuum is C-PCM, with 1.2 times the van der Waals radii (1.32 Å for H, and at least 2.4 Å for metals) and no surface tensions. The values in a vacuum are on the same structures. There most ions with two or more negative charges don't bind their last electrons, which only the basis holds in. CCSD(T) is a composite estimate of its basis limit in a vacuum, with ωB97M-V's solvation energy added: Hartree–Fock in quadruple zeta, MP2's correlation extrapolated from triple and quadruple zeta (both by PySCF), and Psi4's DLPNO-CCSD(T) less its local MP2 in triple zeta, with its normal cut-offs, but for a tight one on pairs and looser ones on triples. The bases are jun-cc-pV(n+d)Z for H, B to F and Al to Cl, cc-pwCVnZ for the d block, and aug-cc-pwCVnZ less its highest diffuse shell for the heavier p block, with core potentials from Cu on. The d block's outer cores and the heavier p block's d shells are correlated, and other cores are frozen. On 14 small reactions of ours, the local approximation was 0.014 eV (0.6% of their mean size) from canonical CCSD(T) on average, and at most 0.04 eV (3%), and bound every complex a little too weakly.", "charges_and_bond_orders": "Charges, Wiberg's bond orders (both in intrinsic atomic orbitals) and frontier levels are ωB97M-V's in SMD. Atoms are numbered by their lines in that point's own structure, and angles are in degrees.", "free_energies": "A free energy adds to each method's energy the zero-point and thermal terms of a rigid rotor and harmonic oscillator, with Grimme's free-rotor entropy for soft modes, at 1 mol/L. Each state is the lowest arrangement that was found for it, with no symmetry number or entropy of conformers, so values are for one bond. Changes of conformer and of hydrogen bonds, the moves of protons away from an intermediate's centre or within the reactants' and products' complexes, and a metal's uptake of water are all taken to be fast.", "barriers_and_rates": "The barrier is the largest rise in free energy along the path, from the separate reactants, their complex, or any intermediate that is reached before that rise's top. B3LYP-D4, with estimated thermal terms, judges which minima off the path are so reached. But where such a minimum seemed deep enough to raise the barrier, and its way in lay within about 30 kJ/mol of that top, ωB97M-V at 25 °C settles it for all methods. Every method's barrier is along the path that is lowest by ωB97M-V, which needn't be its own lowest. Rates are Eyring's, with no tunnelling or recrossing. The continuum is that of pure water at 25 °C at every temperature, which is a rough stand-in for a hot or concentrated bath, and its own entropy is counted in the energy. Bringing molecules together costs a gas's entropy here, so a barrier from the separate reactants probably grows too fast with temperature, by roughly 15 kJ/mol in 100 K, and these rates give no reliable activation energy."}, "known_errors": "These calculations missed their check against measurements, in every method. On 31 measured rates of molecules in water, ωB97M-V's barriers are 13 kJ/mol (17%) off on average, which is over a hundredfold in rate. It orders 49 of 53 clearly different pairs of molecules' rates rightly, but its differences are about as far off as the measured ones are large. Against 19 etch rates of Si, Ge and their compounds, each taken as one site's barrier, it's 27 kJ/mol (30%) off, and orders only 16 of 21 clear pairs rightly, so it doesn't predict selectivities. Its 22 activation energies are 30 kJ/mol (51%) too low on average. No molecule tested an oxidation, fluoride's attack on Si, or any bond of Si or Ge but Si–O, and nothing tested HfO₂, ZrO₂, a low-k film or any III–V compound but AlN. For Si–N bonds, ωB97M-V's barriers are 38 kJ/mol (40%) too low on average against six etch rates of silicon nitride, and they wrongly make it faster than silica in dilute HF. In our own tests, three new searches in place of the one, with an earlier and less thorough way of following them up, moved 102 barriers by 4 kJ/mol (6%) on average, 13 of them by over 10, and by at most 26. Converging and vibrating the structures again in a triple-zeta basis on every atom moved 21 smaller cases' barriers by 1.2 kJ/mol (1.4%) on average, and by at most 4. The forces leave out the grid's response. Adding it, on a finer grid, moved 34 structures' free energies by 0.3 kJ/mol on average (0.4% of a typical barrier), and by at most 3.", "separate_reactants": {"about": "The zero of every level is the cluster alone at 1 mol/L, and the etchant together with its waters at 1 mol/L, each in the continuum. That leaves out the coming together of Cl⁻ and H₃O⁺ from a dilute bath, whose free energy is +22 kJ/mol by ωB97M-V at 1 mol/L, from three waters round each.", "cluster": {"centre": "Si2", "centre's_charge": 1.86, "centre's_neighbours": [{"atoms": "Si2–N7", "group": "NH(Si), which leaves", "length_ang": 1.703, "bond_order": 0.79, "charge": -1.2, "hydrogen_bonds_accepted": 0}, {"atoms": "Si2–F1", "group": "F", "length_ang": 1.627, "bond_order": 0.61, "charge": -0.59, "hydrogen_bonds_accepted": 0, "angle_from_the_leaving_atom": 109}, {"atoms": "Si2–N3", "group": "NH(Si)", "length_ang": 1.703, "bond_order": 0.79, "charge": -1.2, "hydrogen_bonds_accepted": 0, "angle_from_the_leaving_atom": 111}, {"atoms": "Si2–N5", "group": "NH(Si)", "length_ang": 1.704, "bond_order": 0.79, "charge": -1.2, "hydrogen_bonds_accepted": 0, "angle_from_the_leaving_atom": 110}], "highest_filled_eV": -10.02, "lowest_empty_eV": 0.86}, "etchant_with_its_waters": {"molecules": "Cl⁻ + H₃O⁺ + 2 H₂O", "highest_filled_eV": -9.665}}, "mechanism": "associative: the centre takes a new group, and the bond breaks afterwards", "lowest_path_found": [{"point": "the reactants' complex", "molecules": "Si₄H₁₂N₃F + Cl⁻ + H₃O⁺ + 2 H₂O", "free_energy_at_25_C_kJ_per_mol": {"ωB97M-V": 26.7, "PBE0-D3(BJ)": 20.8, "r²SCAN-D4": 23.7, "LC-ωPBE-D3(BJ)": 26.1, "ωB97M-V in C-PCM": 34.8}, "energy_without_thermal_terms_by_ωB97M-V_kJ_per_mol": -37.1, "centre": "Si2", "centre's_charge": 1.84, "centre's_neighbours": [{"atoms": "Si2–N7", "group": "NH(Si), which leaves", "length_ang": 1.701, "bond_order": 0.81, "charge": -1.19, "hydrogen_bonds_accepted": 0}, {"atoms": "Si2–F1", "group": "F", "length_ang": 1.629, "bond_order": 0.61, "charge": -0.57, "hydrogen_bonds_accepted": 1, "angle_from_the_leaving_atom": 109}, {"atoms": "Si2–N3", "group": "NH(Si)", "length_ang": 1.694, "bond_order": 0.81, "charge": -1.2, "hydrogen_bonds_accepted": 0, "angle_from_the_leaving_atom": 111}, {"atoms": "Si2–N5", "group": "NH(Si)", "length_ang": 1.731, "bond_order": 0.74, "charge": -1.17, "hydrogen_bonds_accepted": 1, "angle_from_the_leaving_atom": 112}]}, {"point": "saddle 1", "what": "Between the two ends of its descents, Si2–Cl9 forms.", "unstable_mode_per_cm": "68i", "that_mode_mostly_changes": ["Si2–Cl9"], "free_energy_at_25_C_kJ_per_mol": {"ωB97M-V": 32.0, "PBE0-D3(BJ)": 39.7, "r²SCAN-D4": 41.7, "LC-ωPBE-D3(BJ)": 36.5, "ωB97M-V in C-PCM": 32.8}, "energy_without_thermal_terms_by_ωB97M-V_kJ_per_mol": -28.5, "centre": "Si2", "centre's_charge": 1.79, "centre's_neighbours": [{"atoms": "Si2–N7", "group": "NH₂(Si), which leaves", "length_ang": 1.822, "bond_order": 0.57, "charge": -0.96, "hydrogen_bonds_accepted": 0}, {"atoms": "Si2–F1", "group": "F", "length_ang": 1.649, "bond_order": 0.55, "charge": -0.59, "hydrogen_bonds_accepted": 0, "angle_from_the_leaving_atom": 96}, {"atoms": "Si2–N3", "group": "NH(Si)", "length_ang": 1.696, "bond_order": 0.82, "charge": -1.18, "hydrogen_bonds_accepted": 0, "angle_from_the_leaving_atom": 112}, {"atoms": "Si2–N5", "group": "NH(Si)", "length_ang": 1.692, "bond_order": 0.84, "charge": -1.18, "hydrogen_bonds_accepted": 0, "angle_from_the_leaving_atom": 113}, {"atoms": "Si2–Cl9", "group": "Cl", "length_ang": 2.84, "bond_order": 0.22, "charge": -0.74, "hydrogen_bonds_accepted": 1, "angle_from_the_leaving_atom": 83}]}, {"point": "intermediate 1", "what": "an adduct", "molecules": "Si₄H₁₃N₃ClF + 3 H₂O", "free_energy_at_25_C_kJ_per_mol": {"ωB97M-V": 22.7, "PBE0-D3(BJ)": 30.5, "r²SCAN-D4": 32.5, "LC-ωPBE-D3(BJ)": 24.4, "ωB97M-V in C-PCM": 26.0}, "energy_without_thermal_terms_by_ωB97M-V_kJ_per_mol": -37.2, "centre": "Si2", "centre's_charge": 1.7, "centre's_neighbours": [{"atoms": "Si2–N7", "group": "NH₂(Si), which leaves", "length_ang": 1.848, "bond_order": 0.55, "charge": -0.95, "hydrogen_bonds_accepted": 0}, {"atoms": "Si2–F1", "group": "F", "length_ang": 1.704, "bond_order": 0.47, "charge": -0.62, "hydrogen_bonds_accepted": 0, "angle_from_the_leaving_atom": 90}, {"atoms": "Si2–N3", "group": "NH(Si)", "length_ang": 1.715, "bond_order": 0.8, "charge": -1.17, "hydrogen_bonds_accepted": 0, "angle_from_the_leaving_atom": 114}, {"atoms": "Si2–N5", "group": "NH(Si)", "length_ang": 1.711, "bond_order": 0.82, "charge": -1.17, "hydrogen_bonds_accepted": 0, "angle_from_the_leaving_atom": 115}, {"atoms": "Si2–Cl9", "group": "Cl", "length_ang": 2.411, "bond_order": 0.47, "charge": -0.6, "hydrogen_bonds_accepted": 1, "angle_from_the_leaving_atom": 87}]}, {"point": "saddle 2", "what": "Between the two ends of its descents, Si2–N7 breaks.", "unstable_mode_per_cm": "76i", "that_mode_mostly_changes": ["Si2–N7"], "free_energy_at_25_C_kJ_per_mol": {"ωB97M-V": 48.3, "PBE0-D3(BJ)": 59.1, "r²SCAN-D4": 58.4, "LC-ωPBE-D3(BJ)": 53.6, "ωB97M-V in C-PCM": 47.7}, "energy_without_thermal_terms_by_ωB97M-V_kJ_per_mol": -3.5, "centre": "Si2", "centre's_charge": 1.7, "centre's_neighbours": [{"atoms": "Si2–N7", "group": "NH₂(Si), which leaves", "length_ang": 2.714, "bond_order": 0.13, "charge": -1.0, "hydrogen_bonds_accepted": 0}, {"atoms": "Si2–F1", "group": "F", "length_ang": 1.618, "bond_order": 0.61, "charge": -0.57, "hydrogen_bonds_accepted": 0, "angle_from_the_leaving_atom": 76}, {"atoms": "Si2–N3", "group": "NH(Si)", "length_ang": 1.69, "bond_order": 0.84, "charge": -1.19, "hydrogen_bonds_accepted": 0, "angle_from_the_leaving_atom": 81}, {"atoms": "Si2–N5", "group": "NH(Si)", "length_ang": 1.713, "bond_order": 0.79, "charge": -1.18, "hydrogen_bonds_accepted": 1, "angle_from_the_leaving_atom": 81}, {"atoms": "Si2–Cl9", "group": "Cl", "length_ang": 2.124, "bond_order": 0.76, "charge": -0.39, "hydrogen_bonds_accepted": 0, "angle_from_the_leaving_atom": 175}]}, {"point": "the products' complex", "molecules": "Si₃H₁₀N₂OClF + SiH₅N + 2 H₂O", "free_energy_at_25_C_kJ_per_mol": {"ωB97M-V": 4.2, "PBE0-D3(BJ)": 11.0, "r²SCAN-D4": 6.9, "LC-ωPBE-D3(BJ)": 7.6, "ωB97M-V in C-PCM": 0.5}, "energy_without_thermal_terms_by_ωB97M-V_kJ_per_mol": -55.8, "centre": "Si2", "centre's_charge": 1.75, "centre's_neighbours": [{"atoms": "Si2–N7", "group": "NH₂(Si), which leaves", "length_ang": 3.915, "bond_order": 0, "charge": -1.0, "hydrogen_bonds_accepted": 1}, {"atoms": "Si2–F1", "group": "F", "length_ang": 1.685, "bond_order": 0.5, "charge": -0.63, "hydrogen_bonds_accepted": 0}, {"atoms": "Si2–N3", "group": "NH₂(Si)", "length_ang": 1.853, "bond_order": 0.54, "charge": -0.95, "hydrogen_bonds_accepted": 0}, {"atoms": "Si2–N5", "group": "NH(Si)", "length_ang": 1.707, "bond_order": 0.82, "charge": -1.17, "hydrogen_bonds_accepted": 0}, {"atoms": "Si2–Cl9", "group": "Cl", "length_ang": 2.429, "bond_order": 0.46, "charge": -0.62, "hydrogen_bonds_accepted": 0}, {"atoms": "Si2–O10", "group": "OH", "length_ang": 1.635, "bond_order": 0.79, "charge": -0.88, "hydrogen_bonds_accepted": 1}]}], "barrier": {"at_25_C_kJ_per_mol": {"ωB97M-V": 48.3, "PBE0-D3(BJ)": 59.1, "r²SCAN-D4": 58.4, "LC-ωPBE-D3(BJ)": 53.6, "ωB97M-V in C-PCM": 47.7}, "range_over_the_methods_kJ_per_mol": 11.4, "that_range_as_percent_of_ωB97M-V's_barrier": 24, "by_ωB97M-V_it_runs": "from the separate reactants to saddle 2", "its_parts_by_ωB97M-V_kJ_per_mol": {"energy_in_a_vacuum": -70.8, "the_continuum": 67.3, "zero_point_energy": 5.3, "thermal_enthalpy": 6.1, "minus_T_times_entropy": 40.4}, "the_same_rise_by_the_structures'_B3LYP-D4_kJ_per_mol": 65.7}, "rates": [{"celsius": 25, "barrier_by_ωB97M-V_kJ_per_mol": 48.3, "log10_of_the_rate_per_second_with_1_mol_per_L_of_etchant_with_its_parts_together": {"ωB97M-V": 4.3, "PBE0-D3(BJ)": 2.4, "r²SCAN-D4": 2.6, "LC-ωPBE-D3(BJ)": 3.4, "ωB97M-V in C-PCM": 4.4}}, {"celsius": 80, "barrier_by_ωB97M-V_kJ_per_mol": 56.4, "log10_of_the_rate_per_second_with_1_mol_per_L_of_etchant_with_its_parts_together": {"ωB97M-V": 4.5, "PBE0-D3(BJ)": 2.9, "r²SCAN-D4": 3.0, "LC-ωPBE-D3(BJ)": 3.7, "ωB97M-V in C-PCM": 4.6}}], "another_path": {"mechanism": "associative: the centre takes a new group, and the bond breaks afterwards", "points": ["the reactants' complex", {"point": "saddle 3", "what": "Between the two ends of its descents, Si2–O10 forms.", "unstable_mode_per_cm": "99i", "that_mode_mostly_changes": ["Si2–O10"], "free_energy_at_25_C_kJ_per_mol": {"ωB97M-V": 38.9, "PBE0-D3(BJ)": 48.4, "r²SCAN-D4": 48.0, "LC-ωPBE-D3(BJ)": 43.1, "ωB97M-V in C-PCM": 35.3}, "energy_without_thermal_terms_by_ωB97M-V_kJ_per_mol": -27.2, "centre": "Si2", "centre's_charge": 1.83, "centre's_neighbours": [{"atoms": "Si2–N7", "group": "NH₂(Si), which leaves", "length_ang": 1.869, "bond_order": 0.53, "charge": -0.95, "hydrogen_bonds_accepted": 0}, {"atoms": "Si2–F1", "group": "F", "length_ang": 1.616, "bond_order": 0.63, "charge": -0.57, "hydrogen_bonds_accepted": 0, "angle_from_the_leaving_atom": 94}, {"atoms": "Si2–N3", "group": "NH(Si)", "length_ang": 1.691, "bond_order": 0.8, "charge": -1.2, "hydrogen_bonds_accepted": 0, "angle_from_the_leaving_atom": 100}, {"atoms": "Si2–N5", "group": "NH(Si)", "length_ang": 1.689, "bond_order": 0.86, "charge": -1.18, "hydrogen_bonds_accepted": 0, "angle_from_the_leaving_atom": 101}, {"atoms": "Si2–O10", "group": "OH₂", "length_ang": 2.435, "bond_order": 0.16, "charge": -0.74, "hydrogen_bonds_accepted": 0, "angle_from_the_leaving_atom": 172}]}, {"point": "intermediate 2", "what": "an adduct", "molecules": "Si₄H₁₅N₃OF⁺ + Cl⁻ + 2 H₂O", "free_energy_at_25_C_kJ_per_mol": {"ωB97M-V": 8.6, "PBE0-D3(BJ)": 15.7, "r²SCAN-D4": 11.9, "LC-ωPBE-D3(BJ)": 10.1, "ωB97M-V in C-PCM": 12.7}, "energy_without_thermal_terms_by_ωB97M-V_kJ_per_mol": -68.7, "centre": "Si2", "centre's_charge": 1.79, "centre's_neighbours": [{"atoms": "Si2–N7", "group": "NH₂(Si), which leaves", "length_ang": 1.882, "bond_order": 0.51, "charge": -0.94, "hydrogen_bonds_accepted": 0}, {"atoms": "Si2–F1", "group": "F", "length_ang": 1.711, "bond_order": 0.47, "charge": -0.62, "hydrogen_bonds_accepted": 0, "angle_from_the_leaving_atom": 87}, {"atoms": "Si2–N3", "group": "NH(Si)", "length_ang": 1.713, "bond_order": 0.82, "charge": -1.17, "hydrogen_bonds_accepted": 0, "angle_from_the_leaving_atom": 115}, {"atoms": "Si2–N5", "group": "NH(Si)", "length_ang": 1.716, "bond_order": 0.8, "charge": -1.17, "hydrogen_bonds_accepted": 0, "angle_from_the_leaving_atom": 113}, {"atoms": "Si2–O10", "group": "OH₂", "length_ang": 1.87, "bond_order": 0.44, "charge": -0.72, "hydrogen_bonds_accepted": 0, "angle_from_the_leaving_atom": 89}]}, {"point": "saddle 4", "what": "Between the two ends of its descents, H13 moves from O11 to N3, H26 moves from O10 to O12 and H29 moves from O12 to O11.", "unstable_mode_per_cm": "556i", "that_mode_mostly_changes": ["N3–H13", "O11–H13"], "free_energy_at_25_C_kJ_per_mol": {"ωB97M-V": 57.3, "PBE0-D3(BJ)": 57.4, "r²SCAN-D4": 51.9, "LC-ωPBE-D3(BJ)": 54.6, "ωB97M-V in C-PCM": 60.8}, "energy_without_thermal_terms_by_ωB97M-V_kJ_per_mol": -14.2, "centre": "Si2", "centre's_charge": 1.79, "centre's_neighbours": [{"atoms": "Si2–N7", "group": "NH₂(Si), which leaves", "length_ang": 1.898, "bond_order": 0.49, "charge": -0.93, "hydrogen_bonds_accepted": 0}, {"atoms": "Si2–F1", "group": "F", "length_ang": 1.752, "bond_order": 0.44, "charge": -0.63, "hydrogen_bonds_accepted": 0, "angle_from_the_leaving_atom": 84}, {"atoms": "Si2–N3", "group": "NH(Si)", "length_ang": 1.792, "bond_order": 0.66, "charge": -1.08, "hydrogen_bonds_accepted": 1, "angle_from_the_leaving_atom": 112}, {"atoms": "Si2–N5", "group": "NH(Si)", "length_ang": 1.716, "bond_order": 0.82, "charge": -1.16, "hydrogen_bonds_accepted": 0, "angle_from_the_leaving_atom": 118}, {"atoms": "Si2–O10", "group": "OH", "length_ang": 1.725, "bond_order": 0.61, "charge": -0.91, "hydrogen_bonds_accepted": 1, "angle_from_the_leaving_atom": 89}], "other_changing_bonds": [{"atoms": "N3–H13", "length_ang": 1.419, "bond_order": 0.32}, {"atoms": "O11–H13", "length_ang": 1.136, "bond_order": 0.51}, {"atoms": "O11–H29", "length_ang": 1.036, "bond_order": 0.64}, {"atoms": "O12–H29", "length_ang": 1.523, "bond_order": 0.2}]}, {"point": "intermediate 3", "what": "an adduct", "molecules": "Si₄H₁₅N₃OF⁺ + Cl⁻ + 2 H₂O", "free_energy_at_25_C_kJ_per_mol": {"ωB97M-V": -11.3, "PBE0-D3(BJ)": -4.0, "r²SCAN-D4": -6.4, "LC-ωPBE-D3(BJ)": -10.8, "ωB97M-V in C-PCM": -11.1}, "energy_without_thermal_terms_by_ωB97M-V_kJ_per_mol": -84.4, "centre": "Si2", "centre's_charge": 1.81, "centre's_neighbours": [{"atoms": "Si2–N7", "group": "NH₂(Si), which leaves", "length_ang": 1.971, "bond_order": 0.45, "charge": -0.94, "hydrogen_bonds_accepted": 0}, {"atoms": "Si2–F1", "group": "F", "length_ang": 1.714, "bond_order": 0.48, "charge": -0.61, "hydrogen_bonds_accepted": 0, "angle_from_the_leaving_atom": 177}, {"atoms": "Si2–N3", "group": "NH(Si)", "length_ang": 1.712, "bond_order": 0.81, "charge": -1.17, "hydrogen_bonds_accepted": 0, "angle_from_the_leaving_atom": 92}, {"atoms": "Si2–N5", "group": "NH₂(Si)", "length_ang": 1.85, "bond_order": 0.55, "charge": -0.97, "hydrogen_bonds_accepted": 0, "angle_from_the_leaving_atom": 90}, {"atoms": "Si2–O10", "group": "OH", "length_ang": 1.661, "bond_order": 0.74, "charge": -0.89, "hydrogen_bonds_accepted": 0, "angle_from_the_leaving_atom": 85}]}, {"point": "saddle 5", "what": "Between the two ends of its descents, Si2–Cl9 forms.", "unstable_mode_per_cm": "49i", "that_mode_mostly_changes": ["Si2–Cl9"], "free_energy_at_25_C_kJ_per_mol": {"ωB97M-V": 28.3, "PBE0-D3(BJ)": 39.5, "r²SCAN-D4": 37.5, "LC-ωPBE-D3(BJ)": 30.6, "ωB97M-V in C-PCM": 24.3}, "energy_without_thermal_terms_by_ωB97M-V_kJ_per_mol": -45.3, "centre": "Si2", "centre's_charge": 1.79, "centre's_neighbours": [{"atoms": "Si2–N7", "group": "NH₂(Si), which leaves", "length_ang": 1.953, "bond_order": 0.47, "charge": -0.92, "hydrogen_bonds_accepted": 0}, {"atoms": "Si2–F1", "group": "F", "length_ang": 1.667, "bond_order": 0.55, "charge": -0.6, "hydrogen_bonds_accepted": 0, "angle_from_the_leaving_atom": 86}, {"atoms": "Si2–N3", "group": "NH₂(Si)", "length_ang": 1.938, "bond_order": 0.48, "charge": -0.93, "hydrogen_bonds_accepted": 0, "angle_from_the_leaving_atom": 161}, {"atoms": "Si2–N5", "group": "NH(Si)", "length_ang": 1.727, "bond_order": 0.72, "charge": -1.19, "hydrogen_bonds_accepted": 0, "angle_from_the_leaving_atom": 99}, {"atoms": "Si2–Cl9", "group": "Cl", "length_ang": 2.992, "bond_order": 0.17, "charge": -0.77, "hydrogen_bonds_accepted": 0, "angle_from_the_leaving_atom": 75}, {"atoms": "Si2–O10", "group": "OH", "length_ang": 1.688, "bond_order": 0.66, "charge": -0.88, "hydrogen_bonds_accepted": 1, "angle_from_the_leaving_atom": 90}]}, {"point": "intermediate 4", "what": "an adduct", "molecules": "Si₄H₁₅N₃OClF + 2 H₂O", "free_energy_at_25_C_kJ_per_mol": {"ωB97M-V": 19.0, "PBE0-D3(BJ)": 30.3, "r²SCAN-D4": 28.2, "LC-ωPBE-D3(BJ)": 18.4, "ωB97M-V in C-PCM": 19.7}, "energy_without_thermal_terms_by_ωB97M-V_kJ_per_mol": -58.4, "centre": "Si2", "centre's_charge": 1.7, "centre's_neighbours": [{"atoms": "Si2–N7", "group": "NH₂(Si), which leaves", "length_ang": 1.965, "bond_order": 0.45, "charge": -0.92, "hydrogen_bonds_accepted": 0}, {"atoms": "Si2–F1", "group": "F", "length_ang": 1.693, "bond_order": 0.51, "charge": -0.62, "hydrogen_bonds_accepted": 0, "angle_from_the_leaving_atom": 88}, {"atoms": "Si2–N3", "group": "NH₂(Si)", "length_ang": 1.963, "bond_order": 0.46, "charge": -0.92, "hydrogen_bonds_accepted": 0, "angle_from_the_leaving_atom": 168}, {"atoms": "Si2–N5", "group": "NH(Si)", "length_ang": 1.764, "bond_order": 0.66, "charge": -1.19, "hydrogen_bonds_accepted": 0, "angle_from_the_leaving_atom": 95}, {"atoms": "Si2–Cl9", "group": "Cl", "length_ang": 2.465, "bond_order": 0.44, "charge": -0.6, "hydrogen_bonds_accepted": 0, "angle_from_the_leaving_atom": 83}, {"atoms": "Si2–O10", "group": "OH", "length_ang": 1.715, "bond_order": 0.62, "charge": -0.88, "hydrogen_bonds_accepted": 1, "angle_from_the_leaving_atom": 91}]}, {"point": "saddle 6", "what": "Between the two ends of its descents, Si2–N7 breaks.", "unstable_mode_per_cm": "106i", "that_mode_mostly_changes": ["Si2–N7"], "free_energy_at_25_C_kJ_per_mol": {"ωB97M-V": 39.4, "PBE0-D3(BJ)": 50.9, "r²SCAN-D4": 48.3, "LC-ωPBE-D3(BJ)": 42.4, "ωB97M-V in C-PCM": 38.2}, "energy_without_thermal_terms_by_ωB97M-V_kJ_per_mol": -28.5, "centre": "Si2", "centre's_charge": 1.72, "centre's_neighbours": [{"atoms": "Si2–N7", "group": "NH₂(Si), which leaves", "length_ang": 2.703, "bond_order": 0.12, "charge": -0.99, "hydrogen_bonds_accepted": 0}, {"atoms": "Si2–F1", "group": "F", "length_ang": 1.676, "bond_order": 0.51, "charge": -0.62, "hydrogen_bonds_accepted": 0, "angle_from_the_leaving_atom": 85}, {"atoms": "Si2–N3", "group": "NH₂(Si)", "length_ang": 1.881, "bond_order": 0.51, "charge": -0.94, "hydrogen_bonds_accepted": 0, "angle_from_the_leaving_atom": 175}, {"atoms": "Si2–N5", "group": "NH(Si)", "length_ang": 1.737, "bond_order": 0.76, "charge": -1.16, "hydrogen_bonds_accepted": 0, "angle_from_the_leaving_atom": 83}, {"atoms": "Si2–Cl9", "group": "Cl", "length_ang": 2.343, "bond_order": 0.53, "charge": -0.56, "hydrogen_bonds_accepted": 0, "angle_from_the_leaving_atom": 90}, {"atoms": "Si2–O10", "group": "OH", "length_ang": 1.687, "bond_order": 0.69, "charge": -0.86, "hydrogen_bonds_accepted": 1, "angle_from_the_leaving_atom": 77}]}, "the products' complex"], "barrier_at_25_C_kJ_per_mol": {"ωB97M-V": 57.3, "PBE0-D3(BJ)": 57.4, "r²SCAN-D4": 54.8, "LC-ωPBE-D3(BJ)": 54.6, "ωB97M-V in C-PCM": 60.8}}, "other_minima": [{"point": "intermediate 5", "what": "an adduct", "molecules": "Si₄H₁₇N₃O₂F⁺ + Cl⁻ + H₂O", "free_energy_at_25_C_kJ_per_mol": {"ωB97M-V": -37.4, "PBE0-D3(BJ)": -25.1, "r²SCAN-D4": -30.7, "LC-ωPBE-D3(BJ)": -39.9, "ωB97M-V in C-PCM": -35.2}, "energy_without_thermal_terms_by_ωB97M-V_kJ_per_mol": -125.5, "centre": "Si2", "centre's_charge": 1.79, "centre's_neighbours": [{"atoms": "Si2–N7", "group": "NH₂(Si), which leaves", "length_ang": 1.985, "bond_order": 0.44, "charge": -0.92, "hydrogen_bonds_accepted": 0}, {"atoms": "Si2–F1", "group": "F", "length_ang": 1.705, "bond_order": 0.5, "charge": -0.62, "hydrogen_bonds_accepted": 0, "angle_from_the_leaving_atom": 87}, {"atoms": "Si2–N3", "group": "NH₂(Si)", "length_ang": 1.969, "bond_order": 0.46, "charge": -0.92, "hydrogen_bonds_accepted": 0, "angle_from_the_leaving_atom": 88}, {"atoms": "Si2–N5", "group": "NH₂(Si)", "length_ang": 1.959, "bond_order": 0.46, "charge": -0.93, "hydrogen_bonds_accepted": 0, "angle_from_the_leaving_atom": 174}, {"atoms": "Si2–O10", "group": "OH", "length_ang": 1.713, "bond_order": 0.63, "charge": -0.92, "hydrogen_bonds_accepted": 0, "angle_from_the_leaving_atom": 92}, {"atoms": "Si2–O11", "group": "OH", "length_ang": 1.719, "bond_order": 0.59, "charge": -0.89, "hydrogen_bonds_accepted": 1, "angle_from_the_leaving_atom": 92}]}, {"point": "intermediate 6", "what": "an adduct", "molecules": "Si₄H₁₇N₃O₂F⁺ + Cl⁻ + H₂O", "free_energy_at_25_C_kJ_per_mol": {"ωB97M-V": -6.1, "PBE0-D3(BJ)": 6.9, "r²SCAN-D4": 0.8, "LC-ωPBE-D3(BJ)": -5.5, "ωB97M-V in C-PCM": -9.4}, "energy_without_thermal_terms_by_ωB97M-V_kJ_per_mol": -87.1, "note": "It's the same molecule as intermediate 7, but for its conformer and any protons away from the centre, with a like group named as the one that leaves. So no saddle need be crossed between them.", "centre": "Si2", "centre's_charge": 1.79, "centre's_neighbours": [{"atoms": "Si2–N7", "group": "NH₂(Si), which leaves", "length_ang": 1.961, "bond_order": 0.46, "charge": -0.92, "hydrogen_bonds_accepted": 0}, {"atoms": "Si2–F1", "group": "F", "length_ang": 1.7, "bond_order": 0.5, "charge": -0.63, "hydrogen_bonds_accepted": 0, "angle_from_the_leaving_atom": 89}, {"atoms": "Si2–N3", "group": "NH₂(Si)", "length_ang": 1.968, "bond_order": 0.44, "charge": -0.92, "hydrogen_bonds_accepted": 0, "angle_from_the_leaving_atom": 169}, {"atoms": "Si2–N5", "group": "NH(Si)", "length_ang": 1.772, "bond_order": 0.66, "charge": -1.19, "hydrogen_bonds_accepted": 0, "angle_from_the_leaving_atom": 96}, {"atoms": "Si2–O10", "group": "OH₂", "length_ang": 1.966, "bond_order": 0.36, "charge": -0.69, "hydrogen_bonds_accepted": 0, "angle_from_the_leaving_atom": 86}, {"atoms": "Si2–O11", "group": "OH", "length_ang": 1.696, "bond_order": 0.64, "charge": -0.93, "hydrogen_bonds_accepted": 0, "angle_from_the_leaving_atom": 93}], "imaginary_modes_counted_as_real_per_cm": ["16i"]}, {"point": "intermediate 7", "what": "an adduct", "molecules": "Si₄H₁₇N₃O₂F⁺ + Cl⁻ + H₂O", "free_energy_at_25_C_kJ_per_mol": {"ωB97M-V": -6.8, "PBE0-D3(BJ)": 6.5, "r²SCAN-D4": 0.4, "LC-ωPBE-D3(BJ)": -6.5, "ωB97M-V in C-PCM": -9.7}, "energy_without_thermal_terms_by_ωB97M-V_kJ_per_mol": -84.0, "note": "It's the same molecule as intermediate 6, but for its conformer and any protons away from the centre, with a like group named as the one that leaves. So no saddle need be crossed between them.", "centre": "Si2", "centre's_charge": 1.78, "centre's_neighbours": [{"atoms": "Si2–N7", "group": "NH(Si), which leaves", "length_ang": 1.77, "bond_order": 0.66, "charge": -1.18, "hydrogen_bonds_accepted": 0}, {"atoms": "Si2–F1", "group": "F", "length_ang": 1.703, "bond_order": 0.49, "charge": -0.62, "hydrogen_bonds_accepted": 0, "angle_from_the_leaving_atom": 93}, {"atoms": "Si2–N3", "group": "NH₂(Si)", "length_ang": 1.981, "bond_order": 0.43, "charge": -0.92, "hydrogen_bonds_accepted": 0, "angle_from_the_leaving_atom": 95}, {"atoms": "Si2–N5", "group": "NH₂(Si)", "length_ang": 1.972, "bond_order": 0.45, "charge": -0.92, "hydrogen_bonds_accepted": 0, "angle_from_the_leaving_atom": 96}, {"atoms": "Si2–O10", "group": "OH", "length_ang": 1.7, "bond_order": 0.64, "charge": -0.94, "hydrogen_bonds_accepted": 0, "angle_from_the_leaving_atom": 94}, {"atoms": "Si2–O11", "group": "OH₂", "length_ang": 1.94, "bond_order": 0.39, "charge": -0.7, "hydrogen_bonds_accepted": 0, "angle_from_the_leaving_atom": 177}], "imaginary_modes_counted_as_real_per_cm": ["9i"]}], "ways_into_side_wells": [{"from": "intermediate 3", "to": "intermediate 6", "point": "saddle 7", "what": "Between the two ends of its descents, Si2–O10 forms.", "unstable_mode_per_cm": "68i", "that_mode_mostly_changes": ["Si2–O10"], "free_energy_at_25_C_kJ_per_mol": {"ωB97M-V": 23.5, "PBE0-D3(BJ)": 35.3, "r²SCAN-D4": 30.8, "LC-ωPBE-D3(BJ)": 26.7, "ωB97M-V in C-PCM": 17.1}, "energy_without_thermal_terms_by_ωB97M-V_kJ_per_mol": -50.9, "centre": "Si2", "centre's_charge": 1.82, "centre's_neighbours": [{"atoms": "Si2–N7", "group": "NH₂(Si), which leaves", "length_ang": 1.922, "bond_order": 0.5, "charge": -0.93, "hydrogen_bonds_accepted": 0}, {"atoms": "Si2–F1", "group": "F", "length_ang": 1.684, "bond_order": 0.52, "charge": -0.62, "hydrogen_bonds_accepted": 0, "angle_from_the_leaving_atom": 85}, {"atoms": "Si2–N3", "group": "NH₂(Si)", "length_ang": 1.929, "bond_order": 0.48, "charge": -0.93, "hydrogen_bonds_accepted": 0, "angle_from_the_leaving_atom": 145}, {"atoms": "Si2–N5", "group": "NH(Si)", "length_ang": 1.714, "bond_order": 0.76, "charge": -1.19, "hydrogen_bonds_accepted": 0, "angle_from_the_leaving_atom": 108}, {"atoms": "Si2–O10", "group": "OH₂", "length_ang": 2.941, "bond_order": 0.06, "charge": -0.81, "hydrogen_bonds_accepted": 1, "angle_from_the_leaving_atom": 77}, {"atoms": "Si2–O11", "group": "OH", "length_ang": 1.679, "bond_order": 0.69, "charge": -0.92, "hydrogen_bonds_accepted": 0, "angle_from_the_leaving_atom": 91}]}, {"from": "intermediate 7", "to": "intermediate 5", "point": "saddle 8", "what": "Between the two ends of its descents, H21 moves from O12 to N7 and H25 moves from O10 to O12.", "unstable_mode_per_cm": "660i", "that_mode_mostly_changes": ["O10–H25", "O12–H25", "N7–H21"], "free_energy_at_25_C_kJ_per_mol": {"ωB97M-V": 41.5, "PBE0-D3(BJ)": 44.5, "r²SCAN-D4": 36.1, "LC-ωPBE-D3(BJ)": 35.2, "ωB97M-V in C-PCM": 38.8}, "energy_without_thermal_terms_by_ωB97M-V_kJ_per_mol": -34.7, "centre": "Si2", "centre's_charge": 1.77, "centre's_neighbours": [{"atoms": "Si2–N7", "group": "NH(Si), which leaves", "length_ang": 1.845, "bond_order": 0.6, "charge": -1.12, "hydrogen_bonds_accepted": 1}, {"atoms": "Si2–F1", "group": "F", "length_ang": 1.714, "bond_order": 0.49, "charge": -0.62, "hydrogen_bonds_accepted": 0, "angle_from_the_leaving_atom": 176}, {"atoms": "Si2–N3", "group": "NH₂(Si)", "length_ang": 2.008, "bond_order": 0.43, "charge": -0.93, "hydrogen_bonds_accepted": 0, "angle_from_the_leaving_atom": 91}, {"atoms": "Si2–N5", "group": "NH₂(Si)", "length_ang": 1.993, "bond_order": 0.44, "charge": -0.93, "hydrogen_bonds_accepted": 0, "angle_from_the_leaving_atom": 91}, {"atoms": "Si2–O10", "group": "OH", "length_ang": 1.804, "bond_order": 0.5, "charge": -0.79, "hydrogen_bonds_accepted": 1, "angle_from_the_leaving_atom": 92}, {"atoms": "Si2–O11", "group": "OH", "length_ang": 1.715, "bond_order": 0.63, "charge": -0.92, "hydrogen_bonds_accepted": 0, "angle_from_the_leaving_atom": 90}], "other_changing_bonds": [{"atoms": "N7–H21", "length_ang": 1.536, "bond_order": 0.25}, {"atoms": "O10–H25", "length_ang": 1.3, "bond_order": 0.33}, {"atoms": "O12–H21", "length_ang": 1.081, "bond_order": 0.58}, {"atoms": "O12–H25", "length_ang": 1.131, "bond_order": 0.5}]}, {"from": "intermediate 6", "to": "intermediate 5", "point": "saddle 9", "what": "Between the two ends of its descents, H29 moves from O11 to O12 and H31 moves from O12 to N5.", "unstable_mode_per_cm": "643i", "that_mode_mostly_changes": ["O11–H29", "O12–H29"], "free_energy_at_25_C_kJ_per_mol": {"ωB97M-V": 41.7, "PBE0-D3(BJ)": 47.4, "r²SCAN-D4": 36.4, "LC-ωPBE-D3(BJ)": 39.3, "ωB97M-V in C-PCM": 42.8}, "energy_without_thermal_terms_by_ωB97M-V_kJ_per_mol": -39.0, "centre": "Si2", "centre's_charge": 1.77, "centre's_neighbours": [{"atoms": "Si2–N7", "group": "NH₂(Si), which leaves", "length_ang": 2.049, "bond_order": 0.41, "charge": -0.92, "hydrogen_bonds_accepted": 0}, {"atoms": "Si2–F1", "group": "F", "length_ang": 1.712, "bond_order": 0.48, "charge": -0.61, "hydrogen_bonds_accepted": 0, "angle_from_the_leaving_atom": 85}, {"atoms": "Si2–N3", "group": "NH₂(Si)", "length_ang": 1.986, "bond_order": 0.45, "charge": -0.92, "hydrogen_bonds_accepted": 0, "angle_from_the_leaving_atom": 87}, {"atoms": "Si2–N5", "group": "NH(Si)", "length_ang": 1.825, "bond_order": 0.63, "charge": -1.14, "hydrogen_bonds_accepted": 1, "angle_from_the_leaving_atom": 177}, {"atoms": "Si2–O10", "group": "OH", "length_ang": 1.716, "bond_order": 0.62, "charge": -0.92, "hydrogen_bonds_accepted": 0, "angle_from_the_leaving_atom": 88}, {"atoms": "Si2–O11", "group": "OH", "length_ang": 1.812, "bond_order": 0.5, "charge": -0.79, "hydrogen_bonds_accepted": 1, "angle_from_the_leaving_atom": 85}], "other_changing_bonds": [{"atoms": "N5–H31", "length_ang": 1.74, "bond_order": 0.14}, {"atoms": "O11–H29", "length_ang": 1.252, "bond_order": 0.38}, {"atoms": "O12–H29", "length_ang": 1.173, "bond_order": 0.46}]}], "net_reaction": {"about": "That bond's reaction with the neutral reagent, between separate molecules in the continuum with no explicit water, each at 1 mol/L but for water, which is pure. Against eight measured equilibria, ωB97M-V's net reactions are 28 kJ/mol (109%) too favourable for the four in which HF replaces a borate's OH, and 6 (47%) off on average for the rest.", "smiles": "Cl + F[Si](N[SiH3])(N[SiH3])N[SiH3] >> F[Si](Cl)(N[SiH3])N[SiH3] + N[SiH3]", "free_energy_at_25_C_kJ_per_mol": {"ωB97M-V": -22.7, "PBE0-D3(BJ)": -23.7, "r²SCAN-D4": -25.6, "LC-ωPBE-D3(BJ)": -18.0, "CCSD(T)": -23.1, "ωB97M-V in C-PCM": -20.5}, "energy_without_thermal_terms_by_ωB97M-V_kJ_per_mol": -19.7}, "starts_in_the_search": 9216, "series": ["SiF–NHSiH₃, with F or NHSiH₃ on the centre, in which what changes is the number of NHSiH₃ groups on the centre", "Si(NHSiH₃)₂F–NHSiH₃ with each etchant"], "structures_ang": {"the separate cluster": ["F 2.335 0.497 1.567", "Si 1.005 0.212 0.675", "N 0.763 -1.472 0.594", "Si -0.725 -2.318 0.884", "N 1.253 0.856 -0.883", "Si 0.947 0.055 -2.392", "N -0.323 0.971 1.425", "Si -1.495 1.994 0.653", "H 1.566 -2.056 0.354", "H -1.124 -2.294 2.315", "H -0.524 -3.727 0.468", "H -1.836 -1.725 0.099", "H 1.613 1.810 -0.951", "H 1.922 -1.033 -2.667", "H 1.054 1.072 -3.465", "H -0.410 -0.544 -2.410", "H -0.460 0.817 2.426", "H -0.924 3.302 0.241", "H -2.584 2.236 1.629", "H -2.053 1.347 -0.560"], "the reactants' complex": ["F 1.539 -1.347 -1.071", "Si 1.134 -0.228 0.041", "N 0.022 -0.917 1.117", "Si 0.041 -0.849 2.851", "N 0.401 1.056 -0.858", "Si -0.570 2.288 -0.050", "N 2.542 0.273 0.854", "Si 3.300 1.826 1.028", "Cl -2.399 -3.017 0.069", "O -3.508 -0.448 -1.243", "O -1.386 -0.182 -2.615", "O -0.681 -2.623 -2.491", "H -0.730 -1.503 0.723", "H 0.222 0.545 3.322", "H 1.132 -1.666 3.445", "H -1.259 -1.372 3.332", "H 1.008 1.453 -1.583", "H -0.005 2.637 1.276", "H -1.948 1.781 0.142", "H -0.579 3.482 -0.924", "H 3.030 -0.480 1.349", "H 3.132 2.374 2.398", "H 4.755 1.714 0.757", "H 2.682 2.758 0.059", "H -3.573 0.257 -0.579", "H -3.249 -1.262 -0.737", "H -2.282 -0.217 -2.089", "H -0.731 0.288 -2.007", "H -1.074 -1.174 -2.651", "H -1.204 -2.869 -1.684", "H 0.239 -2.577 -2.179"], "saddle 1": ["F -1.860 0.187 -0.539", "Si -0.336 -0.358 -0.854", "N -0.733 -1.680 -1.840", "Si -2.299 -2.109 -2.468", "N 0.389 1.105 -1.300", "Si -0.359 2.671 -1.399", "N 0.051 -0.862 0.854", "Si -0.481 -2.520 1.375", "Cl 2.283 -1.335 -1.357", "O 1.929 2.333 1.991", "O -0.644 1.343 2.436", "O 2.778 -0.308 1.552", "H 0.056 -2.219 -2.194", "H -2.099 -3.295 -3.334", "H -3.251 -2.448 -1.383", "H -2.897 -1.013 -3.272", "H 1.369 1.048 -1.575", "H 0.704 3.628 -1.790", "H -0.938 3.088 -0.098", "H -1.445 2.711 -2.411", "H 1.075 -0.761 1.056", "H -1.923 -2.620 1.084", "H -0.211 -2.586 2.826", "H 0.321 -3.498 0.623", "H -1.287 1.914 1.989", "H -0.365 -0.122 1.483", "H 2.036 2.959 1.257", "H 0.225 1.786 2.296", "H 2.968 -0.461 0.603", "H 2.348 2.768 2.751", "H 2.597 0.654 1.639"], "intermediate 1": ["F -1.629 0.143 -0.588", "Si -0.070 -0.455 -0.929", "N -0.698 -1.725 -1.894", "Si -2.348 -1.930 -2.396", "N 0.512 1.092 -1.370", "Si -0.412 2.558 -1.456", "N 0.151 -0.903 0.850", "Si -0.447 -2.538 1.353", "Cl 2.136 -1.352 -1.309", "O 1.862 2.329 2.013", "O -0.716 1.319 2.404", "O 2.827 -0.273 1.710", "H -0.025 -2.364 -2.311", "H -2.366 -3.098 -3.313", "H -3.264 -2.210 -1.263", "H -2.878 -0.752 -3.129", "H 1.486 1.157 -1.658", "H 0.520 3.618 -1.920", "H -0.968 2.969 -0.143", "H -1.540 2.474 -2.418", "H 1.152 -0.803 1.137", "H -1.888 -2.592 1.052", "H -0.198 -2.630 2.807", "H 0.326 -3.548 0.610", "H -1.334 1.864 1.893", "H -0.329 -0.162 1.418", "H 1.963 2.877 1.218", "H 0.156 1.763 2.292", "H 3.182 -0.364 0.810", "H 2.244 2.860 2.731", "H 2.593 0.678 1.800"], "saddle 2": ["F 1.425 0.097 -2.438", "Si 0.762 -0.622 -1.149", "N -0.888 -0.334 -0.923", "Si -2.276 -1.328 -1.254", "N 1.814 -0.756 0.196", "Si 3.164 -1.853 0.420", "N 0.871 1.992 -0.431", "Si 0.459 3.018 -1.785", "Cl 0.782 -2.619 -1.872", "O -1.854 1.915 0.872", "O -2.398 -0.271 2.422", "O -0.166 -1.850 2.174", "H -1.135 0.522 -0.413", "H -2.346 -1.715 -2.684", "H -3.462 -0.505 -0.915", "H -2.306 -2.571 -0.443", "H 1.927 0.113 0.719", "H 3.994 -1.973 -0.803", "H 3.977 -1.279 1.518", "H 2.694 -3.203 0.806", "H 1.811 2.163 -0.066", "H 0.140 4.415 -1.384", "H -0.730 2.460 -2.470", "H 1.617 3.050 -2.707", "H -1.586 -0.834 2.367", "H -2.686 2.256 0.514", "H -2.112 1.172 1.472", "H -2.514 -0.086 3.365", "H 0.487 -1.472 1.547", "H 0.324 -1.968 3.002", "H 0.207 2.067 0.346"], "the products' complex": ["F 0.782 -1.671 -0.104", "Si -0.039 -0.243 -0.455", "N -1.645 -1.142 -0.231", "Si -2.212 -2.126 -1.657", "N 0.607 -0.155 -2.033", "Si 1.851 -1.163 -2.710", "N 0.277 3.155 1.463", "Si 1.588 3.944 0.622", "Cl -1.441 1.658 -1.021", "O 0.482 0.507 0.900", "O 0.460 -1.022 3.186", "O -1.439 -2.685 2.112", "H -2.378 -0.464 0.014", "H -1.133 -3.080 -1.965", "H -3.443 -2.810 -1.212", "H -2.474 -1.186 -2.759", "H 0.297 0.620 -2.614", "H 3.100 -1.148 -1.907", "H 1.423 -2.575 -2.862", "H 2.149 -0.612 -4.057", "H 0.271 3.273 2.479", "H 1.586 3.469 -0.780", "H 1.504 5.429 0.619", "H 2.845 3.542 1.299", "H 0.127 -0.478 3.915", "H -0.748 -2.150 2.579", "H 0.335 1.490 1.081", "H -0.661 3.361 1.110", "H 0.512 -0.412 2.411", "H -1.555 -1.775 0.610", "H -1.030 -3.551 1.965"], "saddle 3": ["F -0.340 1.327 1.515", "Si 0.392 0.573 0.288", "N -0.482 -0.725 -0.353", "Si -0.674 -1.282 -1.983", "N 1.461 1.432 -0.698", "Si 1.265 2.410 -2.129", "N 1.585 -0.344 1.396", "Si 2.348 -1.848 0.699", "Cl -2.749 -1.728 1.799", "O -1.261 1.940 -0.865", "O -0.111 -1.266 3.434", "O -3.537 0.656 -0.118", "H -1.148 -1.151 0.315", "H -0.980 -2.732 -1.938", "H 0.588 -1.055 -2.723", "H -1.773 -0.600 -2.714", "H 2.444 1.340 -0.431", "H 0.645 3.727 -1.850", "H 0.491 1.720 -3.184", "H 2.645 2.644 -2.625", "H 2.301 0.290 1.779", "H 2.641 -1.584 -0.721", "H 3.584 -2.074 1.474", "H 1.377 -2.938 0.886", "H 1.021 -0.654 2.233", "H -2.111 1.490 -0.615", "H -1.344 2.837 -0.508", "H -0.965 -1.450 2.972", "H 0.170 -2.125 3.787", "H -3.326 -0.064 0.524", "H -4.156 1.235 0.353"], "intermediate 2": ["F 1.147 0.017 1.842", "Si 0.128 0.470 0.544", "N 0.974 1.944 0.332", "Si 2.345 2.498 1.238", "N -1.279 0.091 1.449", "Si -1.369 -0.266 3.146", "N 0.821 -1.004 -0.401", "Si 0.242 -2.661 0.112", "Cl 0.089 -1.774 -3.529", "O -0.939 0.889 -0.935", "O 0.275 1.340 -3.190", "O -2.519 -0.853 -2.037", "H 0.630 2.597 -0.370", "H 2.054 2.683 2.682", "H 3.512 1.588 1.121", "H 2.723 3.818 0.669", "H -2.182 0.244 1.002", "H -2.814 -0.349 3.482", "H -0.753 0.790 3.988", "H -0.732 -1.558 3.499", "H 1.845 -0.977 -0.296", "H 1.048 -3.632 -0.653", "H 0.491 -2.775 1.558", "H -1.189 -2.737 -0.223", "H 0.657 -0.954 -1.427", "H -2.834 -1.560 -1.451", "H -0.449 1.172 -1.778", "H 0.318 0.389 -3.453", "H 1.199 1.617 -3.090", "H -1.804 -1.269 -2.577", "H -1.634 0.222 -1.255"], "saddle 4": ["F 1.363 1.240 -0.432", "Si -0.013 0.158 -0.347", "N -0.790 1.355 0.737", "Si -0.298 3.058 0.743", "N -0.024 0.077 -2.061", "Si 0.965 0.948 -3.181", "N 1.184 -0.985 0.583", "Si 1.973 -2.250 -0.473", "Cl -2.378 -2.268 -2.657", "O -1.273 -0.989 -0.079", "O -0.747 0.395 3.098", "O -1.811 -1.806 2.395", "H -0.697 0.855 2.061", "H -1.379 3.786 1.454", "H 0.961 3.215 1.501", "H -0.167 3.619 -0.619", "H -0.720 -0.552 -2.477", "H 2.410 0.623 -3.070", "H 0.515 0.552 -4.542", "H 0.824 2.421 -3.065", "H 0.675 -1.459 1.340", "H 2.769 -3.104 0.431", "H 2.822 -1.519 -1.428", "H 0.883 -2.998 -1.121", "H 1.918 -0.428 1.043", "H -1.721 -1.595 1.421", "H -1.641 -1.463 -0.865", "H 0.159 0.240 3.420", "H -1.189 -0.529 2.945", "H -1.809 1.261 0.670", "H -2.763 -1.857 2.574"], "intermediate 3": ["F 0.812 2.208 -0.407", "Si 0.609 0.632 0.236", "N 0.138 1.270 1.753", "Si 0.166 2.941 2.235", "N -0.723 0.333 -1.011", "Si -1.632 1.758 -1.675", "N 0.417 -1.220 0.881", "Si 1.818 -1.892 1.818", "Cl -0.097 -3.692 -1.211", "O 2.121 0.154 -0.261", "O -2.541 -1.830 -0.435", "O 0.401 -1.219 -3.065", "H -0.143 0.632 2.495", "H 1.514 3.547 2.103", "H -0.223 2.967 3.668", "H -0.792 3.781 1.475", "H -1.424 -0.372 -0.684", "H -0.779 2.438 -2.664", "H -2.028 2.622 -0.551", "H -2.823 1.173 -2.329", "H 0.277 -1.884 0.089", "H 2.405 -0.804 2.622", "H 2.773 -2.464 0.855", "H 1.267 -2.945 2.699", "H -0.447 -1.312 1.429", "H 0.317 -2.070 -2.568", "H 2.659 0.842 -0.681", "H -1.900 -2.521 -0.721", "H 1.356 -1.076 -3.150", "H -0.271 -0.169 -1.825", "H -3.226 -1.828 -1.121"], "saddle 5": ["F -1.893 1.317 -0.183", "Si -0.690 0.239 0.230", "N 0.500 1.769 0.220", "Si 0.954 2.807 1.631", "N -0.301 -0.430 -1.313", "Si -0.983 -0.038 -2.849", "N -2.141 -0.974 0.715", "Si -2.011 -2.665 0.083", "Cl -1.474 1.040 3.004", "O 0.361 -0.602 1.249", "O 2.710 -1.663 0.398", "O 3.001 0.781 -0.829", "H 1.401 1.400 -0.162", "H 2.047 3.664 1.107", "H 1.479 1.957 2.709", "H -0.187 3.655 2.009", "H 0.550 -0.990 -1.347", "H -0.697 1.358 -3.280", "H -0.407 -0.963 -3.856", "H -2.459 -0.195 -2.829", "H -2.205 -0.947 1.743", "H -0.619 -3.126 0.209", "H -2.480 -2.648 -1.315", "H -2.911 -3.494 0.917", "H -3.028 -0.562 0.399", "H 3.009 -0.125 -0.432", "H 0.209 -0.421 2.193", "H 2.510 -2.397 -0.202", "H 1.835 -1.371 0.750", "H 0.154 2.393 -0.520", "H 3.769 1.231 -0.446"], "intermediate 4": ["F -2.003 1.171 -0.359", "Si -0.823 0.233 0.411", "N 0.391 1.766 0.250", "Si 1.189 2.595 1.641", "N -0.339 -0.547 -1.096", "Si -0.786 -0.090 -2.691", "N -2.242 -1.065 0.821", "Si -2.131 -2.644 -0.054", "Cl -1.606 1.304 2.488", "O 0.293 -0.639 1.378", "O 2.795 -1.206 0.540", "O 2.752 0.863 -1.255", "H 1.155 1.442 -0.378", "H 2.445 3.156 1.083", "H 1.522 1.622 2.693", "H 0.337 3.699 2.114", "H 0.493 -1.132 -1.042", "H -0.452 1.323 -3.029", "H -0.051 -0.964 -3.643", "H -2.241 -0.254 -2.944", "H -2.257 -1.225 1.835", "H -0.771 -3.190 0.072", "H -2.576 -2.458 -1.445", "H -3.085 -3.541 0.646", "H -3.147 -0.622 0.620", "H 2.863 0.087 -0.651", "H 0.238 -0.461 2.327", "H 2.776 -2.091 0.144", "H 1.875 -1.051 0.876", "H -0.112 2.471 -0.303", "H 3.499 1.446 -1.052"], "saddle 6": ["F 0.632 -1.053 0.532", "Si -0.301 0.241 0.018", "N -1.570 -0.847 -0.845", "Si -1.294 -1.189 -2.603", "N 0.810 0.596 -1.270", "Si 2.389 -0.069 -1.504", "N 1.430 1.737 1.458", "Si 1.786 3.339 0.883", "Cl -1.505 2.165 -0.567", "O -1.030 0.325 1.537", "O -1.618 -1.939 2.942", "O -1.741 -3.312 0.572", "H -2.500 -0.427 -0.724", "H -0.035 -1.941 -2.725", "H -2.438 -2.033 -3.016", "H -1.301 0.081 -3.347", "H 0.630 1.453 -1.786", "H 3.310 0.172 -0.361", "H 2.361 -1.532 -1.749", "H 2.962 0.599 -2.701", "H 2.211 1.079 1.459", "H 2.059 3.287 -0.573", "H 0.612 4.195 1.163", "H 2.977 3.958 1.533", "H -0.859 -2.169 3.497", "H -1.372 -1.087 2.504", "H -1.610 1.088 1.666", "H 0.975 1.688 2.370", "H -1.723 -2.923 1.482", "H -1.631 -1.763 -0.332", "H -2.615 -3.723 0.489"], "intermediate 5": ["F -0.871 -0.892 -1.811", "Si -0.487 -0.550 -0.185", "N 1.052 0.482 -0.853", "Si 1.307 0.650 -2.635", "N -1.563 1.080 -0.342", "Si -3.028 1.169 0.711", "N 0.667 -2.164 -0.239", "Si 1.679 -2.508 1.222", "Cl 0.486 3.577 -0.114", "O -1.807 -1.451 0.429", "O 0.064 -0.141 1.390", "O 1.689 1.882 2.323", "H 1.913 0.132 -0.415", "H 0.120 1.312 -3.205", "H 1.554 -0.691 -3.195", "H 2.506 1.502 -2.802", "H -1.866 1.170 -1.320", "H -3.472 2.582 0.665", "H -2.656 0.809 2.090", "H -4.073 0.300 0.143", "H 1.256 -2.181 -1.082", "H 2.648 -1.406 1.367", "H 0.790 -2.681 2.382", "H 2.394 -3.774 0.938", "H 1.418 2.562 1.672", "H -2.360 -1.877 -0.241", "H 0.018 -2.947 -0.386", "H -0.524 -0.435 2.099", "H 1.149 1.106 2.048", "H 0.983 1.452 -0.477", "H -0.986 1.932 -0.177"], "intermediate 6": ["F -1.222 -1.554 -0.686", "Si -0.328 -0.205 -0.168", "N -2.035 0.705 0.189", "Si -1.963 2.218 1.174", "N -0.162 0.389 -1.829", "Si -0.964 -0.175 -3.241", "N 1.285 -1.321 -0.204", "Si 2.447 -0.995 -1.548", "Cl 3.238 0.234 1.939", "O -0.660 -0.994 1.601", "O 0.478 1.075 0.601", "O 0.795 -0.449 3.679", "H -2.477 0.909 -0.715", "H -1.237 3.253 0.419", "H -3.377 2.643 1.336", "H -1.400 1.920 2.501", "H 0.273 1.305 -1.916", "H -2.452 -0.108 -3.145", "H -0.626 -1.582 -3.578", "H -0.552 0.684 -4.384", "H 1.810 -1.201 0.678", "H 1.891 -1.530 -2.804", "H 2.753 0.442 -1.604", "H 3.674 -1.755 -1.204", "H 1.326 0.906 1.058", "H 0.478 0.346 4.135", "H -0.872 -1.940 1.626", "H 1.003 -2.309 -0.223", "H -0.103 -0.765 2.418", "H -2.672 0.037 0.639", "H 1.650 -0.182 3.254"], "intermediate 7": ["F -1.195 -0.567 0.715", "Si 0.177 0.127 -0.017", "N 0.104 1.547 1.364", "Si -1.405 1.703 2.337", "N 0.323 -1.528 -1.078", "Si -0.457 -1.510 -2.703", "N -0.791 1.023 -1.196", "Si -0.280 2.343 -2.171", "Cl 3.579 -1.756 -0.189", "O 1.653 0.740 -0.597", "O 1.154 -0.853 1.343", "O -0.108 -2.788 2.611", "H 0.301 2.431 0.880", "H -1.280 2.950 3.127", "H -2.550 1.807 1.415", "H -1.490 0.543 3.242", "H -0.077 -2.298 -0.527", "H -0.205 -2.856 -3.276", "H -1.909 -1.320 -2.540", "H 0.193 -0.496 -3.548", "H -1.800 0.949 -1.082", "H -1.485 2.903 -2.842", "H 0.344 3.449 -1.386", "H 0.694 1.968 -3.227", "H 0.664 -1.584 1.829", "H 2.429 0.149 -0.557", "H -1.049 -2.571 2.710", "H 2.022 -1.228 1.018", "H 0.213 -2.918 3.518", "H 0.907 1.415 1.990", "H 1.324 -1.775 -1.164"], "saddle 7": ["F -0.937 -1.253 -0.982", "Si -0.132 0.080 -0.340", "N -1.879 0.599 0.290", "Si -2.053 2.312 0.845", "N 0.130 0.908 -1.818", "Si -0.673 0.681 -3.334", "N 1.329 -1.144 -0.087", "Si 2.357 -1.459 -1.543", "Cl 0.498 -3.961 1.165", "O -0.890 -1.332 2.127", "O 0.546 1.159 0.754", "O 1.096 0.265 3.316", "H -2.597 0.347 -0.401", "H -1.351 3.195 -0.102", "H -3.507 2.594 0.813", "H -1.552 2.412 2.226", "H 0.695 1.753 -1.748", "H -2.152 0.668 -3.176", "H -0.291 -0.589 -4.001", "H -0.294 1.814 -4.213", "H 1.936 -0.797 0.666", "H 1.478 -1.930 -2.626", "H 3.056 -0.206 -1.880", "H 3.323 -2.507 -1.148", "H 0.779 0.876 1.665", "H 0.903 0.860 4.058", "H -0.527 -2.225 1.923", "H 0.983 -2.071 0.263", "H -0.224 -0.909 2.705", "H -2.032 -0.047 1.083", "H 1.979 -0.094 3.499"], "saddle 8": ["F 0.447 0.123 2.209", "Si 0.478 0.110 0.496", "N -0.082 -1.816 0.597", "Si -0.451 -2.537 2.201", "N -1.476 0.489 0.600", "Si -2.053 2.192 0.469", "N 0.398 0.086 -1.347", "Si 1.465 -0.940 -2.289", "Cl -2.588 -1.680 -1.463", "O 0.742 1.895 0.527", "O 2.133 -0.337 0.439", "O 1.080 2.536 -1.739", "H -0.881 -1.969 -0.054", "H 0.775 -2.528 3.020", "H -1.554 -1.766 2.808", "H -0.890 -3.932 1.963", "H -1.793 0.136 1.511", "H -3.534 2.109 0.472", "H -1.606 2.953 1.648", "H -1.599 2.759 -0.811", "H 0.792 1.496 -1.810", "H 1.622 -2.313 -1.747", "H 0.864 -1.055 -3.643", "H 2.802 -0.318 -2.424", "H 1.044 2.444 -0.613", "H 1.173 2.247 1.318", "H -0.557 -0.049 -1.699", "H 2.539 -0.500 1.300", "H 2.007 2.612 -2.022", "H 0.692 -2.343 0.174", "H -1.988 -0.104 -0.090"], "saddle 9": ["F -0.825 -0.814 -1.268", "Si -0.204 -0.363 0.262", "N 1.241 0.613 -0.688", "Si 1.099 0.831 -2.478", "N -1.178 1.178 0.358", "Si -2.846 1.144 0.842", "N 0.955 -2.042 0.071", "Si 0.380 -3.316 -1.070", "Cl 2.288 3.613 0.350", "O -1.310 -1.310 1.170", "O 0.764 -0.039 1.759", "O 0.372 2.279 2.239", "H 2.148 0.177 -0.483", "H -0.181 1.510 -2.748", "H 1.209 -0.487 -3.125", "H 2.231 1.694 -2.883", "H -1.054 1.805 -0.439", "H -3.685 0.132 0.144", "H -3.420 2.481 0.529", "H -2.974 0.922 2.303", "H 0.990 -2.437 1.018", "H -1.050 -3.568 -0.815", "H 0.653 -2.872 -2.447", "H 1.162 -4.540 -0.771", "H 1.056 2.809 1.724", "H -1.945 -1.817 0.647", "H 1.939 -1.833 -0.137", "H 0.517 -0.608 2.505", "H 0.682 1.153 2.136", "H 1.368 1.560 -0.276", "H -0.384 2.144 1.568"]}, "run_times": ["search by a learned potential (OrbMol-v2) plus a model of solvation (31 atoms): 1,069 s on 32 vCPUs (Intel Xeon).", "convergence of saddles, with the descents to their ends, by B3LYP-D4 in C-PCM water, in PySCF, 10 runs (31 atoms): 247 to 949 s each on 16 vCPUs (AMD EPYC, Intel Xeon).", "relaxation of the lowest candidates by B3LYP-D4 in C-PCM water, in PySCF, 11 runs (31 atoms): 168 to 799 s each on 16 vCPUs (AMD EPYC, Intel Xeon).", "vibrations by B3LYP-D4 in C-PCM water, in PySCF, 18 runs (31 atoms): 721 to 1,163 s each on 32 vCPUs (AMD EPYC, Intel Xeon).", "def2-TZVPD single points in PySCF, in four functionals in SMD water, and in ωB97M-V also in C-PCM and a vacuum, 20 runs (31 atoms): 643 to 911 s each on 8 vCPUs (AMD EPYC, Intel Xeon).", "search by a learned potential (OrbMol-v2) plus a model of solvation, 5 runs (11 to 20 atoms): 124 to 217 s each on 16 vCPUs (AMD EPYC, Intel Xeon).", "relaxation of the lowest candidates by B3LYP-D4 in C-PCM water, in PySCF, 2 runs (15 to 20 atoms): 165 to 279 s each on 8 vCPUs (AMD EPYC, Intel Xeon).", "vibrations by B3LYP-D4 in C-PCM water, in PySCF, 2 runs (15 to 20 atoms): 170 to 279 s each on 16 vCPUs (AMD EPYC).", "relaxation of the lowest candidates by B3LYP-D4 in C-PCM water, in PySCF, 3 runs (2 to 11 atoms): 16 to 324 s each on 4 vCPUs (AMD EPYC).", "vibrations by B3LYP-D4 in C-PCM water, in PySCF, 3 runs (2 to 11 atoms): 7 to 170 s each on 4 vCPUs (AMD EPYC).", "search by a learned potential (OrbMol-v2) plus a model of solvation, 2 runs (2 to 7 atoms): 9 to 22 s each on 4 vCPUs (AMD EPYC).", "def2-TZVPD single points in PySCF, in four functionals in SMD water, and in ωB97M-V also in C-PCM and a vacuum, 5 runs (2 to 20 atoms): 9 to 386 s each on 4 vCPUs (AMD EPYC, Intel Xeon)."]}